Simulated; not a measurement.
{"formula": "KMgF3", "space_group": "Pm-3m", "property": "the elastic constants, and the bulk, shear and Young's moduli", "method": {"name": "small strains, starting from the crystal as relaxed in MS2", "program": "VASP 6.6.1", "run_in": "MS2", "as_run": ["VASP strained the relaxed crystal, in MS2."], "in_general": "The cell is strained slightly along each independent direction, its atoms are relaxed, and the elastic constants are read from the stresses, in the ground state's own method and magnetic order. The moduli are Hill's means for a dense polycrystal at 0 K. They say how a perfect crystal gives at first, and nothing of when it yields or breaks. Our DFT code, VASP or ABINIT gives the forces and stresses, and our own scripts fit the constants to them. Outside our DFT code they also relax the atoms, and they correct VASP's stress for its cutoff."}, "notes": ["VASP strained the relaxed crystal, in MS2."], "values": {"bulk_modulus_in_GPa": 77, "shear_modulus_in_GPa": 50, "Young's_modulus_in_GPa": 124}, "structure": {"cell": {"a": 3.982}, "sites": [["K", "1a", 0, 0, 0], ["Mg", "1b", 0.5, 0.5, 0.5], ["F", "3c", 0, 0.5, 0.5]], "relaxed_in": "MS2", "starting_structure": "a measured one from the Crystallography Open Database"}, "notes_on_the_results": {"notes": ["Elastic constants in GPa (atoms relaxed under strains of about 1%): C₁₁ = 146, C₁₂ = 42.0, C₄₄ = 49.3.", "A polycrystal, by Hill's mean: bulk modulus 76.6 GPa, shear modulus 50.3 GPa, Young's modulus 124 GPa, Poisson's ratio 0.23."]}, "run_times": {"this_calculation": ["The learned potential PET-OMat, finite-difference Hessian to precondition DFT's relaxation, 2 runs (5 atoms): 1 to 2 s each on 4 vCPUs (AMD EPYC).", "VASP, MS2 relaxation in a fixed cell for the elastic constants, 2 runs (5 atoms, 250 k-points, 1 step): 37 s each on 4 vCPUs (Intel Xeon).", "Together these used 5.1 vCPU-minutes."]}}